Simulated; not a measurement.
{"material": "amorphous Si₇₈La₂₂ oxynitride with 35% N", "nominal_atomic_percent": {"La": 8.43, "N": 21.58, "O": 40.08, "Si": 29.9}, "how_its_cells_were_made": "The learned potential PET-MAD-S 1.6 cooled 6 melts of about 100 atoms (starting temperature 3700 to 4400 K) at 81 to 97 K/ps, with its pressure corrected to DFT's, to 45% of their starting temperature, and then to 300 K in a few ps. VASP, in r²SCAN+rVV10 without spin, then relaxed each glass's atoms and volume at 0 K. Springs kept the hot anions from pairing. So fast a quench leaves more disorder than a real glass has, and the composition may really crystallise or unmix.", "cell": "Number 5 of 6. One cell's values scatter about the glass's.", "atoms_in_the_cell": {"La": 8, "N": 22, "O": 41, "Si": 31}, "structure": {"method": "A learned potential's quench, last relaxed in r²SCAN+rVV10 by our DFT code.", "cubic_cell_side_angstrom": 11.042, "positions_angstrom": {"La": [[1.1, 0.28, 0.03], [2.24, 1.75, 7.3], [3.86, 0.68, 2.9], [0.68, 4.36, 9.54], [2.36, 7.39, 11.02], [10.34, 5.89, 2.41], [7.18, 8.91, 7.05], [4.61, 4.65, 9.05]], "N": [[7.63, 2.94, 0.65], [0.38, 6.13, 6.65], [10.36, 9.95, 2.24], [4.35, 10.23, 7.45], [2.51, 8.01, 6.93], [9.09, 3.7, 2.91], [5.67, 9.47, 2.6], [4.46, 1.56, 5.36], [5.05, 2.85, 10.6], [8.92, 10.01, 5.61], [9.42, 7.1, 8.57], [10.92, 8.83, 6.92], [2.72, 6.47, 4.61], [5.8, 0.9, 1.47], [3.25, 0.73, 9.61], [8.21, 10.26, 0.84], [9.22, 4.24, 6.26], [5.0, 4.47, 5.12], [7.9, 0.17, 3.2], [6.51, 10.81, 5.74], [8.15, 5.35, 1.01], [8.95, 4.48, 9.35]], "O": [[2.64, 3.18, 9.59], [8.9, 2.01, 7.83], [2.8, 5.09, 6.54], [5.2, 7.82, 6.39], [8.61, 1.66, 5.24], [7.44, 5.55, 4.65], [9.03, 7.0, 5.94], [6.8, 3.04, 6.46], [10.01, 1.35, 1.51], [3.62, 7.76, 2.23], [10.62, 8.9, 11.0], [2.76, 5.76, 9.71], [0.37, 4.36, 4.69], [10.95, 6.33, 10.9], [2.77, 3.83, 3.92], [3.91, 9.9, 5.1], [1.15, 8.23, 3.33], [7.32, 5.78, 7.39], [1.88, 10.56, 2.35], [10.27, 3.67, 0.5], [6.27, 4.22, 2.77], [6.07, 7.26, 1.04], [1.68, 6.11, 2.05], [0.66, 2.97, 2.57], [1.83, 10.2, 8.36], [0.79, 7.87, 9.14], [7.02, 0.95, 10.09], [9.44, 0.01, 9.48], [1.45, 1.88, 5.0], [3.55, 9.04, 9.94], [8.63, 7.76, 10.99], [5.48, 6.68, 3.49], [6.93, 6.28, 9.81], [0.59, 3.51, 7.28], [10.83, 0.42, 7.07], [0.5, 10.35, 4.73], [2.75, 1.73, 0.88], [9.15, 7.72, 2.32], [0.25, 1.73, 9.27], [4.36, 3.11, 7.4], [7.32, 9.51, 9.25]], "Si": [[10.49, 10.21, 5.99], [6.0, 5.25, 4.0], [2.35, 7.13, 3.1], [10.22, 7.3, 7.03], [8.21, 5.57, 6.03], [7.94, 10.68, 10.11], [8.19, 5.84, 8.81], [9.4, 8.84, 1.17], [6.31, 1.91, 0.2], [1.29, 8.77, 7.86], [3.54, 2.11, 10.51], [6.7, 10.64, 2.05], [2.03, 6.53, 6.22], [4.9, 0.03, 5.93], [7.39, 6.71, 0.31], [10.33, 7.56, 10.01], [10.92, 4.49, 6.25], [8.7, 4.06, 10.92], [5.21, 2.94, 6.03], [3.97, 8.83, 6.41], [9.18, 0.08, 2.12], [10.09, 1.07, 8.4], [0.71, 9.81, 3.21], [7.68, 3.98, 2.03], [7.94, 0.15, 4.95], [10.19, 2.88, 1.99], [1.29, 3.14, 4.07], [5.3, 7.89, 2.39], [3.38, 4.91, 4.97], [8.39, 2.69, 6.44], [3.5, 10.29, 8.94]]}}, "density": {"method": "The volume that VASP's r²SCAN+rVV10 gave after the learned potential's quench.", "known_error": "It was 4% from the measured density (root mean square) in 45 oxide glasses and dense films.", "g_per_cm3": 3.63}, "thermal_conductivity": {"method": "Calculated by the harmonic theory of Allen and Feldman, in r²SCAN+rVV10 without spin, by our plane-wave PAW DFT code. That relaxed the cell's atoms again at its volume, to 0.003 eV/Å, and found its force constants by perturbation theory, at 500 eV and Γ. They were interpolated to 4×4×4 wavevectors, with the long-ranged forces of the Born charges. A mode's diffusivity sums its couplings to the others by the heat flux, and we gave that sum's delta function a Gaussian's standard deviation of 1.5 meV, which is four spacings of the lower half of the modes. The modes have Bose–Einstein statistics, and the structure is frozen at every temperature. Anharmonicity, the long free paths of sound waves, any electrons' heat and a film's interfaces are left out.", "known_error": "It usually reads low, and it failed its check on films. For about 55 bulk oxide glasses at room temperature, it gave a median 0.8 of the measured value, and 0.65 to 1.1 for eight in ten. About a quarter of those were measured as diffusivities, which we multiplied by our own heat capacities. For 19 oxide and nitride films the median was 0.8 too, but that range was 0.5 to 1.6, and it predicted the changes between one laboratory's films no better than assuming none. In–Zn and In–Ga–Zn oxides read 0.45 to 0.75, and no oxide of Hf or Zr could be checked. Other temperatures are nearly unchecked, and the cold values can be much lower still, as Si₃N₄'s was at 100 K.", "at_300_k_w_per_m_k": 0.821, "along_x_y_and_z_at_300_k_w_per_m_k": [0.843, 0.853, 0.767], "by_temperature_w_per_m_k": {"100 K": 0.352, "150 K": 0.524, "200 K": 0.653, "250 K": 0.749, "300 K": 0.821, "400 K": 0.919, "500 K": 0.979, "600 K": 1.02}}, "dielectric_response": {"method": "Perturbation theory in r²SCAN+rVV10 by our DFT code, on a shifted 2×2×2 mesh, with the ions' part from the harmonic modes at Γ. One soft mode can dominate that part in a cell.", "known_error": "These weren't themselves checked against measurements. In 356 oxide cells both constants were a median 2% above those of a method in VASP, whose static constant erred by about 25% against measured oxides. That one was 1.6 to 1.8 times too high for five of nine films with much La or Zr, and only 0.4 to 0.6 of the four highest measured constants, those of Nb₂O₅, SrTa₂O₆, LaLuO₃ and a bismuth borate.", "electronic_dielectric_constant": 3.28, "static_dielectric_constant": 9.61, "mean_born_charges_e": {"La": 3.92, "N": -2.29, "O": -1.97, "Si": 3.22}}, "run_times": ["r²SCAN+rVV10 relaxation, perturbation theory with a field and Allen–Feldman sums in our DFT code (102 atoms): 392 s on 16 vCPUs (AMD EPYC)."]}